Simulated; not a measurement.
{"formula": "NbON", "space_group": "Fdd2", "property": "band gap", "method": {"name": "HSE06, without phonons or spin–orbit coupling, but for the values that name the coupling", "program": "dft", "known_error": "In our tests on 25 oxides of early transition metals to which it gave 2 to 4 eV, HSE06 missed the measured gap, mostly an edge of absorption, by 0.4 eV on average, and was usually too wide."}, "notes": ["HSE06's band edges were sought on its k-mesh, at points where the ground state's bands lie at or near their edges, and where its own levels pointed to a narrower gap. So a place that symmetry doesn't fix is usually taken from those bands, and is only rough.", "Coordinates of k are in the reciprocal axes of the conventional cell."], "values": {"band_gap_eV": 2.16, "gap_type": "indirect", "valence_top_at": "near k = (0, 0, 0.2)", "conduction_bottom_at": "Γ", "least_direct_gap_eV": 2.2, "least_direct_gap_at": "Γ", "band_gap_with_spin_orbit_eV": 2.16}, "measured": ["Measured on NbNO (P21/c): band gap 2.1 eV (film)."], "structure": {"cell": {"a": 8.153, "b": 10.002, "c": 6.361}, "sites": [["Nb", "16b", 0.0502, 0.2265, 0], ["O", "16b", 0.091, 0.1492, 0.2861], ["N", "16b", 0.0293, 0.1251, 0.7184]], "relaxed_in": "r²SCAN", "starting_structure": "a calculated one from the Alexandria database"}, "ground_state": {"method": "r²SCAN", "program": "dft", "energy_above_hull_meV_per_atom": 71, "band_gap_eV": 1.44, "magnetic_order": "none"}, "notes_on_the_results": {"notes": ["At their nearest, the two edges' k-points lie 0.20 Å⁻¹ apart.", "Spin–orbit coupling doesn't change the gap in r²SCAN on this structure, and so is taken not to change HSE06's.", "The remaining notes are on the crystal's structure and ground state.", "The crystal lies 71 meV per atom above another structure of this formula, a measured one (COD 1525453) in space group P2_1/c."]}, "run_times": {"this_property": ["HSE06 single point with band energies (12 atoms, 147 k-points, bands at 6 k-points): 1.7 min on 16 vCPUs (Intel Xeon).", "r²SCAN+SOC single point with band energies (12 atoms, 72 k-points, with a search for the band edges): 88 s on 16 vCPUs (Intel Xeon).", "Together these used 50 vCPU-minutes.", "Of these, the runs added for a study of the band edges with spin–orbit coupling used 23 vCPU-minutes."]}}